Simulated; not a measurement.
{"formula": "SrMg6Al2", "space_group": "P4/mmm", "property": "relaxed structure and formation energy", "method": {"name": "r²SCAN", "program": "dft", "known_error": "On alloys and other crystals with few anions or none in our tests, it missed measured formation enthalpies by 0.05 eV per atom and volumes by 1.5% on average. Its competing phases and elements may have used any of our builds. Put on one zero, their energies agreed within 0.13 meV per atom in nine of ten, but about one magnetic run in fifty ended in another state."}, "notes": ["A learned potential took the relaxation's first steps, and DFT finished it. No distortion of lower symmetry was looked for, except any that an order of spins or orbitals brings, so the crystal may be unstable against one.", "The hull is built from a list of measured and predicted phases of these elements, in the same method. Most of those were relaxed by a learned potential and then loosely by DFT, which in a few left the potential's cell as it was.", "The states at the Fermi level are averaged over about 0.1 eV.", "A label such as Mg1 counts that element's sites, in the structure's order.", "The formation energy is relative to fcc Sr (ferromagnetic in r²SCAN, unlike the real metal; the moments lower that metal by about 8 meV per Sr atom), hcp Mg and fcc Al.", "Our list of phases has no other structure of this formula, so none was compared."], "structure": {"cell": {"a": 4.673, "c": 10.034}, "sites": [["Sr", "1a", 0, 0, 0], ["Mg", "1b", 0, 0, 0.5], ["Mg", "1d", 0.5, 0.5, 0.5], ["Mg", "4i", 0, 0.5, 0.2894], ["Al", "2h", 0.5, 0.5, 0.1307]], "relaxed_in": "r²SCAN", "before_relaxation": {"source": "a calculated one from the Alexandria database", "space_group": "P4/mmm", "cell": {"a": 4.617, "c": 10.398}, "sites": [["Sr", "1a", 0, 0, 0], ["Mg", "1b", 0, 0, 0.5], ["Mg", "1d", 0.5, 0.5, 0.5], ["Mg", "4i", 0, 0.5, 0.2869], ["Al", "2h", 0.5, 0.5, 0.1247]]}}, "values": {"formation_energy_eV_per_atom": -0.082, "energy_above_hull_meV_per_atom": 21, "cohesive_energy_eV_per_atom": 2.22, "band_gap_eV": 0.0, "states_at_fermi_level_per_eV_per_atom": 0.35, "unenhanced_sommerfeld_coefficient_mJ_per_K2_per_mol_of_atoms": 0.82, "density_g_per_cm3": 2.18, "volume_Å3_per_atom": 24.35, "magnetic_order": "none", "dimensions_of_bonding": 3, "is_polar": false, "nearest_neighbours_Å": {"Al–Al": 2.62, "Mg–Al": 2.83, "Mg–Mg": 3.15, "Sr–Al": 3.56}, "neighbours": {"Sr": "8 Al at 3.56 Å and 8 Mg at 3.73 Å", "Mg1": "12 Mg (8 at 3.15 and 4 at 3.30 Å) [cuboctahedron]", "Mg2": "12 Mg (8 at 3.15 and 4 at 3.30 Å)", "Mg3": "2 Al at 2.83 Å (111° apart), 8 Mg (4 at 3.15 and 4 at 3.30 Å) and 2 Sr at 3.73 Å", "Al": "1 Al at 2.62 Å, 4 Mg at 2.83 Å and 4 Sr at 3.56 Å"}, "lowest_mixture_of_other_formulas": [{"formula": "SrMgAl3", "space_group": "I-4m2", "share_of_atoms": 0.37, "formation_energy_eV_per_atom": -0.228, "structure_is_by_analogy": true}, {"formula": "Sr2Mg17", "space_group": "P6_3/mmc", "share_of_atoms": 0.352, "formation_energy_eV_per_atom": -0.053, "structure_is_from": "the Materials Project"}, {"formula": "Mg", "share_of_atoms": 0.278}], "energy_above_that_mixture_meV_per_atom": 21}, "notes_on_the_results": {"notes": ["The relaxed crystal is itself among the listed phases, one from Alexandria.", "No moments survive from a start with parallel spins."]}, "run_times": {"relaxation_and_ground_state": ["The learned potential PET-MAD, first guess at the structure, which DFT may not use (9 atoms): 13 s on 4 vCPUs (Intel Xeon).", "r²SCAN single point, 4 runs (9 atoms): from 7 s (144 k-points, light settings) to 11 s (144 k-points, spin-polarised, light settings) on 4 vCPUs (AMD EPYC), summing to 39 s.", "r²SCAN relaxation (9 atoms, 192 k-points, 5 steps): 17 s on 4 vCPUs (AMD EPYC).", "r²SCAN single point with band energies (9 atoms, 196 k-points, bands at 121 k-points): 7 s on 16 vCPUs (AMD EPYC).", "Together these used 6.5 vCPU-minutes."]}}